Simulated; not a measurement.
{"material": "Hf₂Ga₃ on AlGaN₂(0001)", "family": "contacts to nitride semiconductors", "design": {"semiconductor": "AlGaN2", "face": "(0001)", "contact": "Hf2Ga3"}, "name": "Hf₂Ga₃ on AlGaN₂(0001)", "semiconductor": "AlGaN2", "semiconductor_face": "(0001)", "contact": "Hf2Ga3", "contact_structure": "relaxed from COD 1522706", "contact_space_group": "Fdd2", "spin": "none, so any magnetic order is left out", "terminating_element": null, "segregated_element": null, "method": "Periodic cells of alternating semiconductor and contact, each with two interfaces and its own orientation of the contact, which takes the strain. The learned potential PET-MAD chose each cell's endings and arrangement. Our DFT code then relaxed all but the semiconductor's middle in r²SCAN (PAW, 480 eV). A barrier joins r²SCAN's Fermi level to the bulk's HSE06 band edges through the electrostatic potential in that middle, with spin–orbit coupling in the valence edge. It is the named face's, and the interface energy is the mean of that face's and the opposite one's. The interface energy is against the bulk semiconductor and the strained contact, whose strain energy is the learned potential's, at the chemical potentials given, which are in the middle of any range that is left free, and against the pure element for any added atoms. That with no reservoir has each cell at the potentials that favour it least, of those that the two crystals allow with the difference between the two mixed elements held as given. A relaxation has settled once its forces are under 0.12 eV/Å and the next step promises under 0.03 eV, or once they are under 0.35 eV/Å and two steps have gained under 0.03 eV.", "check_against_measurements": {"summary": "This method failed its comparison with measurements on such contacts. Against published electron barriers of 13 contacts on GaN and AlN, it was 1.16 eV off (root mean square), though studies of n-type and p-type layers differ by more than that among themselves. Within one study, the difference between two contacts was 1.00 eV off, which is worse than the 0.42 eV of predicting none. AlGaN₂, BN, most compounds and interface energies are unchecked. That comparison came before the search was made to favour stoichiometric faces, and a rerun of most of its cases was still worse than predicting none. The calculated gaps of GaN and AlN are 3.15 and 5.61 eV, against a measured 3.43 (Liu et al., MRS Proceedings) and 6.02 (Physical Review B 82, 075208, 2010). So these values are this method's, and aren't known to be a real contact's.", "properties": {}}, "notes": ["with one cell, the barrier is that of the arrangement found, and another search could give a different one", "across this face the ordered alloy is a stack of pure planes, and each face is tried with only three of its four endings, so which parent compound's layer the contact meets, and a surplus of up to a plane, needn't be a preference", "on this polar face the barrier is rough, as the potential's slope in the semiconductor's middle is followed in a straight line to the face", "every interface is clean and at 0 K; the search lets the outer 3 to 4 Å of each crystal mix, which for a reactive metal can take up most or all of the contact, as that may be only 11 Å thick", "the search is short and can miss the lowest arrangement, and the barriers have no image lowering or band bending", "the k-mesh is shifted to leave out the zone's centre, so states at a band's very edge aren't sampled; a negative barrier means that the Fermi level lies in the band, and its size is rough", "VASP supplied the band edges' small steps from the k-mesh to the true extrema, and the spin–orbit shift", "the two mixed elements' chemical potentials differ as the energies of formation of AlN and GaN do, or as nearly as the contact allows", "in choosing the cells, any more or less N than a stoichiometric face has was priced at whichever end of the semiconductor's range of chemical potentials favours it least", "AlGaN₂ is an ordered crystal, which stands for the alloy with equal parts", "the search could add or remove outer atoms, so the element that meets the contact needn't be the one that usually ends this face"], "electron_barrier_eV": 1.2, "hole_barrier_eV": 2.98, "hse06_band_gap_eV": 4.18, "interface_energy_J_per_m2": 0.56, "interface_energy_with_no_reservoir_J_per_m2": 1.07, "values_are": "means over the cells", "cells_without_a_result": 0, "barrier_standard_error_eV": 0.27, "barrier_standard_error_is": "from the 0.27 eV by which such a contact's cells usually scatter", "chemical_potentials_against_the_elements_eV": {"Al": -2.42, "Ga": -0.47, "N": -0.82, "Hf": -0.7}, "cells": [{"contact_face": "(010)", "contact_strains_percent": [0.8, 0.1], "area_angstrom2": 25.7, "formula": "Al12Ga28Hf11N27", "electron_barrier_eV": 1.2, "hole_barrier_eV": 2.98, "interface_energy_J_per_m2": 0.56, "rough_electron_barrier_at_the_opposite_face_eV": 1.74, "k_mesh": [6, 6, 1], "largest_force_eV_per_angstrom": 0.117, "relaxation_settled": true, "thickest_mixed_layer_angstrom": 0.0, "contact_atoms": 27, "contact_atoms_over_3.6_angstrom_from_the_semiconductors": 19, "structure_from_the_learned_potential": {"lattice_angstrom": [[0.0, 5.448, 0.0], [-4.718, -2.724, 0.0], [-0.772, -2.711, 40.075]], "species": ["Hf", "Ga", "Hf", "Ga", "Ga", "N", "N", "N", "Ga", "Ga", "Ga", "N", "N", "N", "Al", "Al", "Al", "N", "N", "N", "Ga", "Ga", "Ga", "N", "N", "N", "Al", "Al", "Al", "N", "N", "N", "Ga", "Ga", "Ga", "N", "N", "N", "Al", "Al", "Al", "N", "N", "N", "Ga", "Ga", "Ga", "N", "N", "Al", "Al", "Al", "N", "N", "N", "N", "Hf", "Ga", "Hf", "Ga", "Ga", "Hf", "Ga", "Hf", "Ga", "Ga", "Hf", "Ga", "Hf", "Ga", "Ga", "Hf", "Ga", "Hf", "Ga", "Ga", "Hf", "Ga"], "cartesian_positions_angstrom": [[-3.896, 1.386, -14.708], [-4.018, -1.35, -13.953], [-1.594, 2.74, -12.8], [-2.827, 0.174, -12.408], [-0.251, 5.225, -12.372], [-1.58, 2.728, -10.671], [-3.139, 0.009, -10.469], [-0.003, 5.432, -10.447], [-0.009, 1.824, -9.888], [-3.13, 1.825, -9.842], [-1.584, 4.516, -9.823], [-0.009, 1.822, -7.925], [-3.133, 1.822, -7.9], [-1.574, 4.525, -7.89], [0.001, 0.004, -7.324], [-3.15, -0.001, -7.32], [-1.568, 2.719, -7.296], [-3.149, -0.0, -5.436], [-0.0, 0.002, -5.438], [-1.572, 2.723, -5.42], [-4.717, -0.909, -4.753], [-1.573, 4.543, -4.757], [-3.148, 1.816, -4.756], [-4.718, -0.908, -2.798], [-1.573, 4.54, -2.798], [-3.145, 1.816, -2.798], [-3.145, 0.0, -2.226], [0.0, 0.0, -2.226], [-1.573, 2.724, -2.226], [-3.145, 0.0, -0.334], [0.0, 0.0, -0.334], [-1.573, 2.724, -0.334], [-4.718, -0.908, 0.334], [-1.573, 4.54, 0.334], [-3.145, 1.816, 0.334], [-4.718, -0.908, 2.3], [-1.573, 4.54, 2.3], [-3.145, 1.816, 2.3], [-3.145, 0.0, 2.872], [0.0, 0.0, 2.872], [-1.573, 2.724, 2.872], [-3.139, 0.0, 4.78], [-0.006, -0.007, 4.776], [-1.576, 2.733, 4.778], [-4.72, -0.909, 5.395], [-1.572, 4.542, 5.44], [-3.146, 1.819, 5.414], [-4.721, -0.912, 7.351], [-3.145, 1.818, 7.392], [-1.558, 2.685, 7.938], [-3.192, 0.008, 7.928], [-4.686, -2.691, 7.954], [-1.57, -0.906, 7.481], [-1.519, 2.621, 9.846], [-4.64, -2.62, 9.862], [-3.294, 0.0, 9.824], [-1.599, 4.56, 10.518], [-3.13, 1.772, 10.662], [-0.029, 1.829, 11.096], [-0.046, 4.454, 12.828], [-2.493, 3.132, 12.922], [-2.352, 0.402, 13.596], [-0.26, 2.371, 14.276], [-4.035, 2.708, 15.286], [-1.726, 4.137, 15.943], [-1.711, 1.396, 16.213], [-4.052, 0.004, 17.088], [-0.346, -0.242, 17.863], [-2.391, 2.979, 18.513], [-2.439, 0.281, 19.411], [-0.077, 1.624, 19.633], [-0.038, 4.317, 20.52], [-2.687, -1.533, 21.222], [-1.716, 1.389, 21.955], [-4.099, 0.06, 22.882], [-4.123, 2.749, 23.0], [-1.755, 4.147, 23.895], [-2.634, 1.408, 24.731]]}, "structure_relaxed_in_r2scan": {"lattice_angstrom": [[0.0, 5.448, 0.0], [-4.718, -2.724, 0.0], [-0.849, -2.699, 40.015]], "species": ["Hf", "Ga", "Hf", "Ga", "Ga", "N", "N", "N", "Ga", "Ga", "Ga", "N", "N", "N", "Al", "Al", "Al", "N", "N", "N", "Ga", "Ga", "Ga", "N", "N", "N", "Al", "Al", "Al", "N", "N", "N", "Ga", "Ga", "Ga", "N", "N", "N", "Al", "Al", "Al", "N", "N", "N", "Ga", "Ga", "Ga", "N", "N", "Al", "Al", "Al", "N", "N", "N", "N", "Hf", "Ga", "Hf", "Ga", "Ga", "Hf", "Ga", "Hf", "Ga", "Ga", "Hf", "Ga", "Hf", "Ga", "Ga", "Hf", "Ga", "Hf", "Ga", "Ga", "Hf", "Ga"], "cartesian_positions_angstrom": [[-3.895, 1.419, -14.759], [-4.028, -1.332, -13.94], [-1.555, 2.735, -12.76], [-2.834, 0.205, -12.418], [-0.288, 5.243, -12.389], [-1.579, 2.729, -10.628], [-3.145, 0.011, -10.458], [0.001, 5.433, -10.433], [-0.006, 1.819, -9.886], [-3.136, 1.823, -9.84], [-1.584, 4.524, -9.831], [-0.01, 1.823, -7.904], [-3.133, 1.822, -7.881], [-1.576, 4.526, -7.877], [0.0, 0.004, -7.327], [-3.15, -0.002, -7.322], [-1.569, 2.72, -7.297], [-3.147, -0.001, -5.425], [-0.0, 0.001, -5.429], [-1.571, 2.723, -5.41], [-4.716, -0.91, -4.758], [-1.573, 4.542, -4.762], [-3.148, 1.815, -4.761], [-4.718, -0.908, -2.798], [-1.573, 4.54, -2.798], [-3.145, 1.816, -2.798], [-3.145, 0.0, -2.226], [0.0, 0.0, -2.226], [-1.573, 2.724, -2.226], [-3.145, 0.0, -0.334], [0.0, 0.0, -0.334], [-1.573, 2.724, -0.334], [-4.718, -0.908, 0.334], [-1.573, 4.54, 0.334], [-3.145, 1.816, 0.334], [-4.718, -0.908, 2.3], [-1.573, 4.54, 2.3], [-3.145, 1.816, 2.3], [-3.145, 0.0, 2.872], [0.0, 0.0, 2.872], [-1.573, 2.724, 2.872], [-3.134, 0.001, 4.772], [-0.003, -0.005, 4.769], [-1.574, 2.736, 4.77], [-4.718, -0.907, 5.404], [-1.568, 4.543, 5.452], [-3.143, 1.82, 5.423], [-4.719, -0.905, 7.344], [-3.139, 1.822, 7.384], [-1.556, 2.692, 7.965], [-3.187, 0.011, 7.948], [-4.677, -2.685, 7.973], [-1.564, -0.901, 7.464], [-1.53, 2.631, 9.853], [-4.626, -2.612, 9.86], [-3.296, -0.001, 9.82], [-1.594, 4.583, 10.53], [-3.126, 1.747, 10.695], [-0.068, 1.836, 11.121], [0.002, 4.469, 12.775], [-2.45, 3.2, 12.976], [-2.278, 0.484, 13.518], [-0.152, 2.392, 14.252], [-4.079, 2.676, 15.265], [-1.756, 4.126, 15.831], [-1.718, 1.41, 16.167], [-4.07, 0.021, 17.046], [-0.414, -0.233, 17.821], [-2.437, 2.965, 18.429], [-2.476, 0.282, 19.365], [-0.098, 1.62, 19.595], [-0.07, 4.309, 20.463], [-2.717, -1.584, 21.147], [-1.729, 1.344, 21.913], [-4.113, 0.029, 22.781], [-4.132, 2.724, 22.971], [-1.762, 4.097, 23.823], [-2.71, 1.278, 24.682]]}}], "notes_on_the_results": {"notes": ["the search could add or remove atoms at the chemical potentials given, as if from a reservoir, and the interface energy includes what that gained; had the two crystals been their only source, with pure elements left over or the alloy's proportions shifted, the same cells would give 1.07 J/m², or less if those elements reacted in turn"]}, "run_times": ["structure search with the learned potential PET-MAD, 2 runs (72 to 78 atoms): 444 to 486 s each on 16 vCPUs (AMD EPYC).", "r²SCAN relaxation in our DFT code (78 atoms): 386 s on 16 vCPUs (Intel Xeon).", "r²SCAN single point in our DFT code (78 atoms): 505 s on 16 vCPUs (Intel Xeon)."]}